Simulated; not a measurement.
{"material": "amorphous HfAl₂O₅", "defect": "Mg in place of Al", "method": "These results are calculated by density functional theory, in the hybrid HSE06 unless a key names another functional. The film is modelled by 6 periodic cells, with no surface, which were chosen from 8 for a low energy and a wide gap. First the learned potential PET-MAD-S 1.6 quenched them from the melt at about 70 K/ps, with springs to keep hot anions from pairing. r²SCAN then aged each by keeping whichever of over 100 local disturbances lowered it, and r²SCAN+rVV10 relaxed it to zero stress. Plain r²SCAN then relaxed its atoms once more. Each site is a random Al atom of a cell. The film only relaxes about the defect, and isn't melted or annealed with it, so an impurity that was there during growth may be bonded otherwise. Our plane-wave PAW DFT code relaxed each charge at fixed volume and spin, first in r²SCAN (500 eV) from distorted starts and from the neighbouring charges' structures, and then in HSE06 (450 eV) from the best of those, at the k-point (¼, ¼, ¼), with Γ too for the band edges. Spin–orbit coupling and zero-point motion are left out. Charged cells have Kumagai and Oba's correction, and vertical levels that of Gake et al., both in our own code, with the film's dielectric constants from perturbation theory in r²SCAN, at Γ in one to three of its cells.", "known_error": "In our tests, mostly on vacancies, H and main-group guests in oxides and nitrides, a site's thermodynamic level in HSE06 moved by 0.05 eV in VASP at the same structures (root mean square), by 0.2 in a cell four times as large, and by 0.2 with 60% more starts, which moved a mean of six sites by 0.1. Most hardly moved, and a few by 1 eV or more. Those starts moved HSE06's vertical levels by 0.4 eV, and formation energies in both HSE06 and r²SCAN by 0.2, apart from two sites in Si₃N₄. Where we compared them, HSE06's gaps of such cells lay from about 1.5 eV under measured ones (SiO₂ and AlN) to about 1 over (Nb₂O₅), so whether a level near an edge is in a real film's gap isn't settled.", "check_against_measurements": "In HSE06, eleven vertical levels in amorphous oxides were 0.9 eV from measured absorption, photoemission and detrapping energies (root mean square), which misses our bar of 0.6, though an absorption also has the attraction that these leave out. The error in a change was 1.2 eV, against 2.1 for predicting none. HSE06's thermodynamic levels in two silicate glasses failed against redox potentials in melts: under 80% of pairs were in order, and changes were worse than predicting none. A melt compensates each charge and these cells don't, and the errors follow the defect's charge, by about 1 eV for each unit.", "definitions": "A level is the Fermi level at which two relaxed charges are equal in energy, whatever barrier lies between them. A vertical level keeps the atoms of its first charge, and has no attraction between electron and hole. Each method's edges are its own highest filled and lowest empty levels of the same cell with nothing added. They can be tail states, and they and the film's own traps can lie on the miscoordinated atoms that a fast quench leaves. U is the level at which a charge gains an electron less that at which it loses one. It is given only at sites where every carrier is on or beside the defect, and the spin on the Mg changes in both steps with no bond between anions made or broken, so its mean needn't be the difference of the mean levels. A carrier counts as spread if under about half of it lies in a sphere of 15 atoms' volume. So small a cell can't hold a shallow, hydrogen-like state. A state with no unpaired electron is spin-restricted. Each method has its own state of each charge, which is the lowest that it found, except that one with a spread carrier has to be 0.7 eV lower to count, and one with a carrier trapped elsewhere 0.5 eV. Charges that weren't tried can be lower, as the film itself can trap further carriers. A bond is any contact within 0.45 Å of the covalent radii's sum that no third atom bridges at over 80°. Formation energies have the Fermi level at the method's own valence edge, and exchange atoms with hcp Mg and fcc Al. They leave out what the glass itself gained, where undoing the defect shows a gain. If the Mg held all the change, its formal valence would be the charge plus 3. An atom's spin or share is that in its Voronoi cell.", "charges_tried": ["0", "−1"], "site": "3 of 6", "place_angstrom": [2.71, 5.88, 8.88], "bonds_of_the_Al_that_was_there_in_r2scan": "O at 1.80, O at 1.82, O at 1.86, O at 1.93, O at 2.02, O at 2.08 Å", "the_host_cells_atoms_by_number_of_bonds_in_r2scan": {"Al": {"4": 9, "5": 15, "6": 4}, "Hf": {"6": 4, "7": 8, "8": 2}, "O": {"2": 1, "3": 47, "4": 22}}, "structure_before_relaxing_made_from_the_r2scan_host": {"lattice_angstrom": [[10.481, 0.263, -0.038], [0.264, 10.59, -0.136], [-0.039, -0.135, 10.837]], "positions_angstrom": {"Al1": [2.54, 3.18, 4.39], "Al2": [7.61, 3.88, 3.61], "Al3": [4.09, 4.8, 6.17], "Al4": [2.14, 8.14, 10.09], "Al5": [4.67, 5.15, 3.28], "Al6": [9.76, 1.92, 10.57], "Al7": [1.59, 0.49, 8.94], "Al8": [3.72, 10.26, 3.5], "Al9": [9.7, 6.68, 6.04], "Al10": [6.31, 9.16, 2.06], "Al11": [3.95, 3.42, 10.56], "Al12": [9.69, 4.06, 1.84], "Al13": [10.24, 7.91, 8.89], "Al14": [7.59, 6.3, 1.47], "Al15": [4.96, 1.39, 8.42], "Al16": [0.6, 8.87, 3.81], "Al17": [2.54, 2.82, 7.79], "Al18": [7.03, 5.8, 5.54], "Al19": [3.35, 7.82, 2.44], "Al20": [9.65, 8.5, 0.91], "Al21": [8.26, 8.24, 3.76], "Al22": [1.1, 8.61, 6.72], "Al23": [0.82, 0.79, 4.53], "Al24": [1.73, 5.48, 1.15], "Al25": [1.81, 6.0, 4.28], "Al26": [3.59, 10.35, 6.35], "Al27": [10.05, 3.88, 5.13], "Hf28": [7.59, 8.49, 7.12], "Hf29": [4.67, 6.72, 10.85], "Hf30": [1.92, 1.95, 1.38], "Hf31": [9.55, 1.03, 7.12], "Hf32": [7.17, 3.52, 10.49], "Hf33": [4.58, 7.74, 7.24], "Hf34": [7.5, 0.05, 9.79], "Hf35": [8.48, 0.85, 2.29], "Hf36": [7.74, 6.49, 9.3], "Hf37": [5.11, 1.92, 2.23], "Hf38": [4.42, 10.18, 0.06], "Hf39": [10.28, 4.29, 8.42], "Hf40": [7.05, 3.12, 7.06], "Hf41": [6.4, 0.3, 5.38], "O42": [5.92, 7.19, 5.9], "O43": [7.96, 4.56, 1.71], "O44": [9.86, 8.2, 7.03], "O45": [2.31, 8.97, 3.36], "O46": [3.54, 5.99, 7.27], "O47": [9.78, 6.16, 9.02], "O48": [5.51, 3.45, 0.78], "O49": [1.46, 7.47, 8.39], "O50": [1.8, 4.37, 8.51], "O51": [10.19, 2.38, 1.48], "O52": [0.83, 7.2, 5.14], "O53": [5.82, 8.59, 0.39], "O54": [3.98, 3.45, 3.28], "O55": [5.61, 10.54, 9.31], "O56": [8.08, 6.46, 7.06], "O57": [5.83, 0.27, 1.38], "O58": [9.23, 0.88, 9.25], "O59": [10.29, 5.06, 6.48], "O60": [0.83, 10.07, 7.77], "O61": [8.57, 6.69, 4.64], "O62": [2.51, 3.87, 0.84], "O63": [0.13, 5.12, 1.5], "O64": [9.0, 2.91, 7.6], "O65": [8.76, 10.03, 0.68], "O66": [7.3, 4.57, 8.74], "O67": [1.02, 1.2, 10.51], "O68": [7.99, 1.82, 0.42], "O69": [9.35, 3.62, 10.21], "O70": [10.23, 0.31, 3.19], "O71": [5.78, 4.56, 6.37], "O72": [2.15, 6.3, 10.61], "O73": [7.14, 7.6, 2.54], "O74": [0.38, 8.28, 10.57], "O75": [5.58, 1.7, 6.75], "O76": [7.02, 2.29, 3.01], "O77": [7.91, 10.47, 7.52], "O78": [7.94, 1.5, 5.73], "O79": [4.77, 8.89, 3.0], "O80": [2.9, 8.75, 6.54], "O81": [3.98, 2.82, 8.86], "O82": [4.47, 6.33, 1.99], "O83": [0.94, 2.09, 8.15], "O84": [2.09, 6.49, 2.61], "O85": [7.81, 9.14, 5.25], "O86": [3.59, 5.64, 4.64], "O87": [0.47, 9.8, 5.34], "O88": [3.74, 1.65, 11.16], "O89": [6.23, 7.64, 8.49], "O90": [0.09, 1.95, 5.62], "O91": [8.02, 4.15, 5.43], "O92": [2.73, 9.84, 9.73], "O93": [4.16, 5.06, 9.86], "O94": [9.83, 8.37, 2.75], "O95": [8.5, 8.55, 9.11], "O96": [3.12, 0.86, 7.83], "O97": [5.28, 9.72, 6.41], "O98": [4.96, 0.77, 4.01], "O99": [6.61, 2.11, 9.07], "O100": [3.21, 0.46, 2.07], "O101": [6.57, 5.88, 0.04], "O102": [3.09, 3.32, 6.12], "O103": [1.64, 2.03, 3.42], "O104": [3.3, 8.44, 0.77], "O105": [1.22, 4.37, 4.44], "O106": [2.6, 0.41, 5.05], "O107": [7.59, 10.04, 3.11], "O108": [8.67, 7.14, 0.4], "O109": [3.78, 7.56, 9.22], "O110": [6.33, 5.11, 3.8], "O111": [9.38, 3.67, 3.52], "Mg112": [2.71, 5.88, 8.88]}}, "gap_in_hse06_ev": 5.73, "gap_in_r2scan_ev": 4.53, "levels": [{"charges": "0/−1", "above_valence_edge_in_hse06_ev": 1.25, "below_conduction_edge_in_hse06_ev": 4.48, "above_valence_edge_in_r2scan_ev": 0.53, "notes_on_hse06": ["Here the spin changes on the atoms beside the Mg, and hardly on the Mg itself."]}], "vertical_levels": [{"from_charge": "0", "to_charge": "−1", "above_valence_edge_in_hse06_ev": 3.15, "below_conduction_edge_in_hse06_ev": 2.58}, {"from_charge": "−1", "to_charge": "0", "above_valence_edge_in_hse06_ev": -0.1, "below_conduction_edge_in_hse06_ev": 5.83, "notes_on_hse06": ["Here it lies within the valence band."]}], "states_in_hse06": [{"charge": "0", "unpaired_electrons": 1, "carriers": "on or beside the defect", "lowest_of_the_charges_tried_at_fermi_levels": "below 1.25 eV", "formation_energy_in_r2scan_ev": 3.16, "bonds_of_the_added_Mg": "O at 1.89, O at 1.89, O at 2.01, O at 2.03, O at 2.11, O at 2.28 Å", "atoms_with_most_spin": [{"atom": "O93", "spin": 0.63, "from_the_added_atom_angstrom": 2.1, "bonds": "Al at 1.82, Hf at 2.06, Mg at 2.11 Å"}, {"atom": "O72", "spin": 0.33, "from_the_added_atom_angstrom": 2.0, "bonds": "Al at 1.76, Mg at 2.01, Al at 2.06, Hf at 2.33 Å"}], "other_minima": [{"uncorrected_energy_over_this_in_hse06_ev": 0.58, "unpaired_electrons": 1, "carriers": "some trapped elsewhere in the film"}], "unpaired_electrons_tried_in_either_method": [1], "starts": {"HSE06": 3, "r²SCAN": 9}, "largest_force_ev_per_angstrom": 0.015, "relaxed_positions_of_atoms_that_moved_over_0.15_angstrom": {"O50": [1.74, 4.22, 8.5], "O72": [2.38, 6.23, 10.7], "O74": [0.43, 8.13, 10.63], "O83": [0.89, 1.99, 8.04], "O93": [4.01, 5.03, 9.99], "O109": [3.85, 7.71, 9.24], "Mg112": [2.56, 5.91, 8.73]}}, {"charge": "−1", "unpaired_electrons": 0, "lowest_of_the_charges_tried_at_fermi_levels": "above 1.25 eV", "formation_energy_in_r2scan_ev": 3.69, "correction_included_in_hse06_ev": 0.11, "bonds_of_the_added_Mg": "O at 1.90, O at 1.92, O at 1.98, O at 2.11, O at 2.15, O at 2.26 Å", "unpaired_electrons_tried_in_either_method": [0], "starts": {"HSE06": 1, "r²SCAN": 7}, "largest_force_ev_per_angstrom": 0.021, "relaxed_positions_of_atoms_that_moved_over_0.15_angstrom": {"O50": [1.72, 4.21, 8.5], "O72": [2.28, 6.34, 10.71], "O83": [0.87, 1.97, 8.05], "O109": [3.86, 7.71, 9.24]}}]}